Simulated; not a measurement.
{"formula": "Cu3PS4", "space_group": "I-42m", "property": "shifts of the vibrations at Γ with pressure", "method": {"name": "harmonic modes at Γ, from force constants by perturbation theory in r²SCAN, in cells with 2% less and more volume, with the shape and atoms relaxed", "program": "The DFT code, with our own scripts for the modes and their slopes", "known_error": "In our tests on 14 insulators without moments, half of 62 measured slopes, all under 10 cm⁻¹ per GPa, were met within 0.4, and nine in ten within 1.1."}, "notes": ["A Grüneisen parameter is −d ln ν/d ln V, and a slope is that times the frequency over the bulk modulus, both at zero pressure and 0 K.", "In our tests, two codes' Grüneisen parameters differed by up to 0.15 for lines above 170 cm⁻¹, and mostly by up to 0.4 for those from 90 to 150, and none under 90 was compared. For a line near 90 cm⁻¹ that pressure softens fast, they were −5.9 and −4.4.", "Polar modes are taken at their transverse frequencies.", "The remaining notes are on the crystal's structure and ground state.", "r²SCAN puts Cu's and Ag's filled d levels too high, so such a compound's gap is typically 0.6 to 1.1 eV too narrow, and can close."], "values": {"highest_mode_slope_cm-1_per_GPa": 6.9, "highest_mode_gruneisen_parameter": 1.31, "least_gruneisen_parameter_of_modes_from_50_cm-1": -0.1, "modes": [{"frequency_cm-1": 73, "symmetry": "E", "allowed_in": "Raman and infrared", "gruneisen_parameter": -0.1, "slope_cm-1_per_GPa": -0.1, "kinetic_energy_and_motion": "Cu 84%, S 16%"}, {"frequency_cm-1": 94, "symmetry": "B1", "allowed_in": "Raman", "gruneisen_parameter": 1.0, "slope_cm-1_per_GPa": 1.1, "kinetic_energy_and_motion": "Cu 89%"}, {"frequency_cm-1": 112, "symmetry": "B2", "allowed_in": "Raman and infrared", "gruneisen_parameter": 1.9, "slope_cm-1_per_GPa": 2.5, "kinetic_energy_and_motion": "Cu 89%"}, {"frequency_cm-1": 118, "symmetry": "E", "allowed_in": "Raman and infrared", "gruneisen_parameter": 1.7, "slope_cm-1_per_GPa": 2.2, "kinetic_energy_and_motion": "Cu 87%"}, {"frequency_cm-1": 177, "symmetry": "E", "allowed_in": "Raman and infrared", "gruneisen_parameter": 2.69, "slope_cm-1_per_GPa": 5.4, "kinetic_energy_and_motion": "Cu 48%, S 37%, P 15%"}, {"frequency_cm-1": 198, "symmetry": "B2", "allowed_in": "Raman and infrared", "gruneisen_parameter": 2.31, "slope_cm-1_per_GPa": 5.1, "kinetic_energy_and_motion": "Cu 50%, S 35%, P 15%"}, {"frequency_cm-1": 274, "symmetry": "E", "allowed_in": "Raman and infrared", "gruneisen_parameter": 2.28, "slope_cm-1_per_GPa": 7.0, "kinetic_energy_and_motion": "S 84%, Cu 16%"}, {"frequency_cm-1": 285, "symmetry": "B2", "allowed_in": "Raman and infrared", "gruneisen_parameter": 1.36, "slope_cm-1_per_GPa": 4.3, "kinetic_energy_and_motion": "S 86%"}, {"frequency_cm-1": 293, "symmetry": "E", "allowed_in": "Raman and infrared", "gruneisen_parameter": 1.45, "slope_cm-1_per_GPa": 4.8, "kinetic_energy_and_motion": "S 82%"}, {"frequency_cm-1": 298, "symmetry": "A2", "allowed_in": "neither Raman nor infrared", "gruneisen_parameter": 1.67, "slope_cm-1_per_GPa": 5.6, "kinetic_energy_and_motion": "S 100%"}, {"frequency_cm-1": 308, "symmetry": "A1", "allowed_in": "Raman", "gruneisen_parameter": 1.48, "slope_cm-1_per_GPa": 5.1, "kinetic_energy_and_motion": "S 100%"}, {"frequency_cm-1": 337, "symmetry": "B1", "allowed_in": "Raman", "gruneisen_parameter": 1.67, "slope_cm-1_per_GPa": 6.4, "kinetic_energy_and_motion": "S 89%"}, {"frequency_cm-1": 361, "symmetry": "A1", "allowed_in": "Raman", "gruneisen_parameter": 1.44, "slope_cm-1_per_GPa": 5.8, "kinetic_energy_and_motion": "S 100%"}, {"frequency_cm-1": 446, "symmetry": "E", "allowed_in": "Raman and infrared", "gruneisen_parameter": 1.38, "slope_cm-1_per_GPa": 6.9, "kinetic_energy_and_motion": "P 62%, S 38%; stretches P–S"}, {"frequency_cm-1": 464, "symmetry": "B2", "allowed_in": "Raman and infrared", "gruneisen_parameter": 1.31, "slope_cm-1_per_GPa": 6.9, "kinetic_energy_and_motion": "P 63%, S 37%; stretches P–S"}], "bulk_modulus_GPa": 89, "percent_change_of_axes_for_1_percent_of_volume": {"a": 0.34, "c": 0.32}}, "structure": {"cell": {"a": 5.188, "c": 10.201}, "sites": [["Cu", "2a", 0, 0, 0], ["Cu", "4d", 0, 0.5, 0.25], ["P", "2b", 0, 0, 0.5], ["S", "8i", 0.232, 0.232, 0.3805]], "relaxed_in": "r²SCAN", "starting_structure": "a calculated one from the Open Quantum Materials Database"}, "ground_state": {"method": "r²SCAN", "program": "dft", "energy_above_hull_meV_per_atom": 6, "magnetic_order": "none"}, "notes_on_the_results": {"notes": ["A separate calculation of its harmonic spectrum, by frozen waves, found no imaginary mode at its own wavevectors.", "The remaining notes are on the crystal's structure and ground state.", "The crystal lies 6 meV per atom above another structure of this formula, a measured one (COD 8104123) in space group Pmn2_1."]}, "run_times": {"this_property": ["r²SCAN relaxation in a fixed cell, 5 runs (8 atoms, 245 k-points): from 12 s (1 step) to 25 s (3 steps) on 4 vCPUs (AMD EPYC), summing to 91 s.", "r²SCAN DFPT Γ-point phonons with their ground state, 3 runs (8 atoms, 144 k-points): 28 to 34 s each on 16 vCPUs (Intel Xeon), summing to 96 s.", "Together these used 32 vCPU-minutes."]}}